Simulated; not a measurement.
{"formula": "Ac2FeSnO6", "space_group": "P2_1/c", "property": "refractive index and optical absorption", "method": {"name": "r²SCAN+U by independent particles, moved to HSE06's gap, without excitons, local fields, phonons or spin–orbit coupling", "program": "dft", "known_error": "We have no test on magnets, and in our tests on 54 other crystals with direct gaps over 1.2 eV, it missed the refractive index measured below the gap by 3% on average."}, "notes": ["In a magnet one shift for all transitions is crude, and those within an ion's own shell, which colour many such crystals, are missing.", "The onsets share the error of HSE06's gap. In our tests on 44 magnetic insulators of 3d metals, HSE06 missed the measured gap, mostly an edge of absorption, by 0.7 eV on average, and was usually too wide.", "The remaining notes are on the crystal's structure and ground state.", "In our tests on oxides, the gap in r²SCAN with a U missed measured ones by 0.5 eV on average, and was about as often too wide as too narrow.", "r²SCAN+U can choose the wrong magnetic order, or give one to a crystal that really has none."], "structure": {"cell": {"a": 5.836, "b": 5.902, "c": 9.951, "beta": 125.71}, "sites": [["Fe", "2a", 0, 0, 0], ["Ac", "4e", 0.2413, 0.04, 0.7497], ["Sn", "2d", 0.5, 0, 0.5], ["O", "4e", 0.1774, 0.2035, 0.4578], ["O", "4e", 0.2574, 0.7177, 0.4593], ["O", "4e", 0.3277, 0.0177, 0.2494]], "relaxed_in": "r²SCAN+U (U = 2.5 eV on Fe)", "starting_structure": "a calculated one from the Alexandria database"}, "values": {"refractive_index_at_long_wavelengths": 2.07, "electronic_permittivity": 4.29, "refractive_index_at_589_nm": 2.12, "birefringence_at_long_wavelengths": 0.008, "birefringence_at_589_nm": 0.008, "abbe_number": 33, "onset_of_direct_absorption_at_1_per_μm_eV": 4.41, "onset_above_band_gap_eV": 1.79, "onset_of_direct_absorption_at_10_per_μm_eV": 4.89, "direct_absorption_at_589_nm_per_μm": 0, "efficiency_of_an_ideal_solar_cell_0.5_μm_thick_by_direct_absorption_percent": 0.3}, "ground_state": {"method": "r²SCAN+U", "program": "dft", "energy_above_hull_meV_per_atom": 3, "magnetic_order": "antiferromagnetic"}, "notes_on_the_results": {"notes": ["Every transition is moved up by 0.42 eV, which makes the least direct gap 2.77 eV, as in HSE06. The band gap in HSE06 is 2.62 eV, and without phonons nothing is absorbed between the two.", "The transition across r²SCAN+U's least direct gap, at Γ, is forbidden or nearly so: its Kane energy 2|p|²/m is under 0.01 eV. The first transition at that point whose mean Kane energy is 1 eV or more lies 2.10 eV higher.", "Direct absorption that is under 1 per μm, but can still matter in a thick piece, begins at the least direct gap of 2.77 eV.", "Some polarisation reaches 1 per μm at 4.31 eV, and at 4.59 eV all of them do, a spread of 0.28 eV. The first polarisation lies along b and the last at 47° from a, 90° apart. In between, the strongest absorption falls back to 1.3 per μm, at 4.54 eV.", "Up to 10 eV, the mean ε₂, smoothed by 0.1 eV, has a peak of 6.0 at 8.7 eV.", "Sunlight (AM1.5G) offers 4.8 mA/cm² above the band gap of 2.62 eV, of which a film 500 nm thick on a mirror, with no reflection at its front, absorbs 0.2 by direct transitions. With only the radiative loss of a perfect absorber with that gap, a film's efficiency would be 0.3%."]}, "run_times": {"this_property": ["HSE06 single point with band energies, 2 runs (20 atoms, 24 k-points, bands at 4 k-points, spin-polarised): 90 s to 1.7 min each on 32 vCPUs (Intel Xeon).", "PBEsol+U single point, 2 runs (20 atoms, 8 k-points, spin-polarised): 25 to 37 s each on 4 vCPUs (Intel Xeon).", "PBEsol+U search for the lowest filling of the orbitals (20 atoms, 8 k-points, spin-polarised, light settings): 58 s on 4 vCPUs (Intel Xeon).", "r²SCAN+U single point with independent-particle optics, 2 runs (20 atoms, 150 k-points, spin-polarised): 4.2 min (1 k-point for the optics, 87 empty bands) and 88 min (118 empty bands, k·p interpolation between the k-points) on 16 vCPUs (Intel Xeon).", "Together these used 26 vCPU-hours."]}}